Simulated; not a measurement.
{"formula": "Tl2SrSnO6", "space_group": "R3", "property": "Bader charges", "method": {"name": "r²SCAN, with Bader's analysis of the density", "program": "our DFT code", "known_error": "In our tests on over 100 crystals, our DFT code's and VASP's mean charges of an element differed by 0.01 e in the median, and by about 0.3 e at most, in perchlorates, where our DFT code's match a calculation with all the electrons."}, "notes": ["A Bader charge is not an oxidation state: in a salt it's usually smaller, and in an alloy it also counts how the atoms share the space.", "Our own script averages the atoms' charges, and gives any maximum of the density on a bond between two like atoms of a non-metal or metalloid to those atoms.", "The values leave out spin–orbit coupling.", "The remaining notes are on the crystal's structure and ground state.", "The gap of an oxide of Zn, Cd, In or tetravalent Sn in r²SCAN is often half the real one."], "structure": {"cell": {"a": 5.762, "c": 15.208}, "sites": [["Tl", "3a", 0, 0, 0], ["Tl", "3a", 0, 0, 0.4925], ["Sr", "3a", 0, 0, 0.2206], ["Sn", "3a", 0, 0, 0.7049], ["O", "9b", 0.004, 0.3604, 0.4365], ["O", "9b", 0.0265, 0.7422, 0.6136]], "relaxed_in": "r²SCAN", "starting_structure": "a calculated one from the Alexandria database"}, "values": {"mean_charges_e": {"Tl": 1.56, "Sr": 1.63, "Sn": 2.53, "O": -1.21}, "mean_basin_volumes_Å3": {"Tl": 16.9, "Sr": 16.4, "Sn": 10.5, "O": 14.2}}, "ground_state": {"method": "r²SCAN", "program": "our DFT code", "energy_above_hull_meV_per_atom": 64, "magnetic_order": "none"}, "run_times": {"this_property": ["Our DFT code, r²SCAN single point with Bader charges (10 atoms, 320 k-points): 26 s on 4 vCPUs (Intel Xeon)."]}}